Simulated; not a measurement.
{"film": "silicon-rich hydrogenated amorphous silicon nitride (SiN:H) with 13% H", "gas": "HBr", "bond": "Si–H", "reaction": "Si–H + HBr → Si–Br + H₂", "method": "Plane-wave PAW DFT in VASP 6.6.1, at Γ, in fixed periodic cells with one molecule and no spin. The learned potential PET-MAD, with D3(BJ), proposed paths from each bond's roomiest sides, chose the bonds that DFT repeats, and chose the optimiser's steps. r²SCAN+rVV10 converged every minimum and saddle on its own forces at 400 eV, and relaxed down both sides of each saddle. Vibrations, and the energies that an outcome or a doubt quotes, are also at those settings. The other energies are single points at those structures, at 600 eV and with harder PAW datasets for most non-metals, in r²SCAN+rVV10, r²SCAN, rev-vdW-DF2 and PBE0-D3(BJ), of which the last three may prefer other structures. The top and the products were also tried as a triplet and with opposed spins, in r²SCAN+rVV10.", "cells": "The film is modelled by 5 periodic cells, with no surface, which were chosen from 12 for a low energy and a wide gap. Each was built from chosen groups, with no dangling bond, by Wooten, Winer and Weaire's bond switching on our own rough springs, at a chosen 2.6 g/cm³, so its chemistry is assumed, and a deposited film has more defects. The learned potential PET-MAD-S 1.6 then relaxed each, with or without a brief anneal, and kept whichever of 50 or more local disturbances lowered it, and r²SCAN+rVV10 relaxed it to zero stress. This record uses 3 of them, with their atoms relaxed again in VASP.", "atoms_in_a_cell": {"Si": 52, "N": 56, "H": 16}, "check_against_measurements": "These reactions missed our check against the literature, which is thin, and covers only H₂O and H₂ at Si–O, Ge–O, Si–Si and Si–N. With zero-point energies, r²SCAN+rVV10's lowest energies of reaction were 0.5 to 1.6 eV under four measured enthalpies, in silica, a sodium silicate and amorphous silicon, with one sign right. That mean error of 1.1 eV, or 530% of their size, misses both our first mark of 35% and the looser 0.3 eV that replaced it. Looking afterwards, we found each measured value between our lowest and typical ones, so these quickly made cells' most strained bonds are probably weaker than those that such measurements see. Only two of three measured orders were right, as H₂ came out harder to free from silicon than from its nitride. Two barriers met their mark of 25% on average, which says little: H₂'s release from silicon was 36% too high, and SiO₂'s typical barrier for H₂O matched a value that a model only extrapolates from the growth of cracks.", "known_errors": "In 14 such reactions of small molecules, all four functionals put the top too low against CCSD(T), by 0.16 to 0.23 eV on average (12 to 18%). So their agreement doesn't bound the error, and a rate may be 10³ to 10⁴ times too high at 25 °C, though tunnelling would raise the true one. Their energies of reaction were 0.03 to 0.05 eV off (4 to 8%). At 26 bonds in films, none of them a sulphide or selenide, our second DFT code agreed in r²SCAN+rVV10 to about 0.01 eV (1 to 2%). So did a 2×2×2 mesh, but for In₂O₃ and silicon's Si–Si, where it was 0.05 to 0.08 eV higher (3 to 13%). The search can miss the molecule's lowest pose near a bond, which leaves a barrier too low. The rest is by the learned potential. In a cell twice as wide, tops moved by 0.05 eV on average (3%) and products by 0.08 eV (13%), mostly down. The choice of random bonds leaves a typical value unsure by about 0.2 eV (11% of a top, and 27% of an energy of reaction), and a lowest value depends on these cells' few most strained bonds. In eight cases of silicon's compounds with no metal, a search with twice the effort moved no lowest or median top or energy of reaction by over 0.07 eV (7% of their mean size).", "definitions": "The molecule H–Y splits across one of the film's bonds M–X, to give M–Y and X–H. Here M is Si, X is H, and Y is the molecule's Br. Energies over the free gas include the strain of making room in a cell of fixed volume, which a surface would spare, and which can outweigh the bonds' own energies in a dense film or for a large molecule. The molecule reacts alone, inside the film. A second molecule, a surface, a charge or a radical can lower the barrier greatly. Other reactions, as where H goes to an atom that isn't bonded to M, weren't searched, and may be easier or end lower. These products too may lie lower once they have moved further apart. The top is the path's highest saddle, and the barrier counts from the lowest minimum found before it, which is usually the intact molecule near the bond or bound to M. Its way through the film to that minimum isn't included, and may be the slower step. The potential also proposed other forms of the molecule and of the products near the path's two ends, and the ways between those and the path weren't followed. The energy of reaction is that of the products' lowest form found, with the molecule that leaves taken to the gas. Where the film relaxed lower once the gas was taken away, energies count from that. Rates are for one bond, by harmonic transition-state theory, with no tunnelling or back reaction. Only the molecule, M, X and X's own H vibrate, none more softly than 60 cm⁻¹. A prefactor goes with the barrier as given, and so holds the zero-point term. The rate at 1 bar is the rate once there times the chance that a molecule is there, in equilibrium with an ideal gas, and free energies have each gas at 1 bar. The film needn't last at these temperatures.", "search": "The cells have 36 such bonds. The potential searched 24 at random, and 12 more whose tops or products were their cell's lowest in a quicker look at the rest. At the random ones it found a saddle at 14, no path at 3, products that didn't last at 3, the molecule splitting at another bond first at 2 and the molecule falling apart once it was put there at 2. Those counts aren't DFT's.", "summary_eV": {"the lowest top over the free gas": {"r²SCAN+rVV10": -0.03, "r²SCAN": 0.35, "rev-vdW-DF2": -0.12, "PBE0-D3(BJ)": -0.09, "note": "Of the 5 bonds studied, the molecule splits at another bond first at 1 and gives its H to M first at 1."}, "the barrier at the bond with the lowest top": {"r²SCAN+rVV10": 0.39, "r²SCAN": 0.42, "rev-vdW-DF2": 0.28, "PBE0-D3(BJ)": 0.43, "note": "Of the 5 bonds studied, the molecule splits at another bond first at 1 and gives its H to M first at 1."}, "the lowest energy of reaction": {"r²SCAN+rVV10": -1.38, "r²SCAN": -1.12, "rev-vdW-DF2": -1.39, "PBE0-D3(BJ)": -1.4}, "a typical top over the free gas": {"note": "Of the 3 typical bonds studied, the molecule splits at another bond first at 1 and gives its H to M first at 1."}, "a typical barrier": {"note": "Of the 3 typical bonds studied, the molecule splits at another bond first at 1 and gives its H to M first at 1."}, "a typical energy of reaction": {"r²SCAN+rVV10": -0.46, "r²SCAN": -0.18, "rev-vdW-DF2": -0.43, "PBE0-D3(BJ)": -0.61, "note": "It's over 3 bonds."}}, "methods_agree_on": {"the sign of the lowest energy of reaction": true, "the sign of a typical energy of reaction": true, "the order of the bonds' tops": true, "the order of their energies of reaction": true}, "bonds": [{"cell": 1, "atoms_M_and_X": [28, 114], "chosen_for": "being typical", "outcome": "The path has one saddle. The barrier counts from another minimum of the molecule's, which lies 0.17 eV under the path's start.", "over_the_free_gas_and_the_bare_film_eV": {"before the top": {"r²SCAN+rVV10": 1.05, "r²SCAN": 1.45, "rev-vdW-DF2": 1.05, "PBE0-D3(BJ)": 0.81}, "top": {"r²SCAN+rVV10": 1.31, "r²SCAN": 1.72, "rev-vdW-DF2": 1.3, "PBE0-D3(BJ)": 1.12}, "products": {"r²SCAN+rVV10": -0.46, "r²SCAN": -0.19, "rev-vdW-DF2": -0.41, "PBE0-D3(BJ)": -0.6}}, "barrier_eV": {"r²SCAN+rVV10": 0.26, "r²SCAN": 0.27, "rev-vdW-DF2": 0.26, "PBE0-D3(BJ)": 0.31}, "r²SCAN+rVV10": {"zero-point_energies_to_add_eV": {"before the top": 0.07, "top": 0.02, "products": -0.09}, "top's_imaginary_wavenumber_with_the_rest_of_the_film_held_per_cm": 299, "bare_film": {"M's_neighbours_Å": "H 1.48, H 1.49, N 1.69, N 1.72", "X's_neighbours_Å": "Si 1.49", "distances_Å": {"M–X": 1.49}, "Bader_charges": {"M": 2.9, "X": -0.68}, "gap_at_Γ_eV": {"r²SCAN+rVV10": 2.51, "PBE0-D3(BJ)": 3.99}}, "before the top": {"distances_Å": {"M–X": 1.48, "M–Y": 2.92, "Y–H": 1.49, "X–H": 2.17}, "Bader_charges": {"M": 2.89, "X": -0.68, "Y": -0.26, "H": 0.2}, "Y's_neighbours_Å": "H 1.49", "gap_at_Γ_eV": {"r²SCAN+rVV10": 2.52, "PBE0-D3(BJ)": 4.01}}, "top": {"distances_Å": {"M–X": 1.69, "M–Y": 2.89, "Y–H": 1.8, "X–H": 0.9}, "Bader_charges": {"M": 2.91, "X": -0.4, "Y": -0.54, "H": 0.21}, "gap_at_Γ_eV": {"r²SCAN+rVV10": 2.49, "PBE0-D3(BJ)": 3.98}}, "products": {"distances_Å": {"M–Y": 2.24}, "Bader_charges": {"M": 2.9, "Y": -0.7}, "Y's_neighbours_Å": "Si 2.24", "gap_at_Γ_eV": {"r²SCAN+rVV10": 2.48, "PBE0-D3(BJ)": 3.96}}, "atoms_about_M_at_the_top_Å": "Si(M) 0.00 0.00 0.00; H 1.17 -0.62 0.60; N 0.10 -0.12 -1.65; H(X) -0.52 1.55 0.43; N -1.47 -0.58 0.60; H(H) 0.32 1.83 0.29; Si -1.27 -0.69 2.34; N 0.20 0.17 2.79; Br(Y) 2.07 2.02 -0.07; Si 1.65 0.32 -2.41; Si -1.38 -0.29 -2.63; H 1.59 1.69 -2.90; H 2.03 2.28 2.33; H 0.28 3.96 -0.67; N 1.34 2.71 2.95; N -3.04 2.97 0.88", "rates": {"25 °C": {"log10_prefactor_per_s": 13.6, "log10_rate_once_there_per_s": 9.2, "log10_rate_at_1_bar_per_s": -17.7, "its_range_over_the_methods": [-24.5, -14.4], "free_energy_of_reaction_eV": -0.4}, "400 °C": {"log10_prefactor_per_s": 13.4, "log10_rate_once_there_per_s": 11.4, "log10_rate_at_1_bar_per_s": -5.1, "its_range_over_the_methods": [-8.1, -3.7], "free_energy_of_reaction_eV": -0.3}, "900 °C": {"log10_prefactor_per_s": 13.3, "log10_rate_once_there_per_s": 12.2, "log10_rate_at_1_bar_per_s": -0.6, "its_range_over_the_methods": [-2.4, 0.2], "free_energy_of_reaction_eV": -0.2}}}}, {"cell": 2, "atoms_M_and_X": [21, 116], "chosen_for": "being typical", "outcome": "By DFT, the molecule splits at another bond first, so only these products are given, as DFT relaxed them from the potential's.", "over_the_free_gas_and_the_bare_film_eV": {"products": {"r²SCAN+rVV10": -0.81, "r²SCAN": -0.52, "rev-vdW-DF2": -0.77, "PBE0-D3(BJ)": -0.92}}, "r²SCAN+rVV10": {"zero-point_energies_to_add_eV": {"products": -0.1}, "bare_film": {"M's_neighbours_Å": "H 1.48, N 1.72, N 1.74, N 1.80", "X's_neighbours_Å": "Si 1.48", "distances_Å": {"M–X": 1.48}, "Bader_charges": {"M": 2.99, "X": -0.67}, "gap_at_Γ_eV": {"r²SCAN+rVV10": 2.65, "PBE0-D3(BJ)": 4.09}}, "products": {"distances_Å": {"M–Y": 2.23}, "Bader_charges": {"M": 3.0, "Y": -0.7}, "Y's_neighbours_Å": "Si 2.23", "gap_at_Γ_eV": {"r²SCAN+rVV10": 2.64, "PBE0-D3(BJ)": 4.08}}, "atoms_about_M_in_the_products_Å": "Si(M) 0.00 0.00 0.00; N 1.70 0.15 0.02; N -0.46 1.29 -1.04; N -0.28 -1.72 -0.32; Br(Y) -1.12 0.38 1.89; H 1.43 -0.38 2.30; N -2.55 -0.33 -1.33; Si -1.82 1.11 -1.99; Si -1.78 -1.91 -1.29; Si 2.60 -1.01 -0.88; Si 2.45 1.61 0.51; H -1.03 2.70 2.67; H -1.73 -1.53 3.62", "rates": {"25 °C": {"free_energy_of_reaction_eV": -0.76}, "400 °C": {"free_energy_of_reaction_eV": -0.66}, "900 °C": {"free_energy_of_reaction_eV": -0.56}}}}, {"cell": 2, "atoms_M_and_X": [24, 118], "chosen_for": "being typical", "outcome": "By DFT, the molecule gives its H to M first, so only these products are given, as DFT relaxed them from the potential's.", "over_the_free_gas_and_the_bare_film_eV": {"products": {"r²SCAN+rVV10": -0.12, "r²SCAN": 0.16, "rev-vdW-DF2": -0.1, "PBE0-D3(BJ)": -0.29}}, "r²SCAN+rVV10": {"zero-point_energies_to_add_eV": {"products": -0.09}, "bare_film": {"M's_neighbours_Å": "H 1.48, N 1.75, N 1.76, Si 2.25", "X's_neighbours_Å": "Si 1.48", "distances_Å": {"M–X": 1.48}, "Bader_charges": {"M": 1.9, "X": -0.66}, "gap_at_Γ_eV": {"r²SCAN+rVV10": 2.65, "PBE0-D3(BJ)": 4.09}}, "products": {"distances_Å": {"M–Y": 2.22}, "Bader_charges": {"M": 1.77, "Y": -0.69}, "Y's_neighbours_Å": "Si 2.22", "gap_at_Γ_eV": {"r²SCAN+rVV10": 2.66, "PBE0-D3(BJ)": 4.09}}, "atoms_about_M_in_the_products_Å": "Si(M) 0.00 0.00 0.00; N 0.93 -0.91 -1.14; N -0.72 -0.67 1.42; Si -2.04 0.50 -0.72; Br(Y) 1.22 1.82 0.37; Si 0.62 -0.17 -2.72; Si -0.59 0.28 2.84; N -2.37 -1.11 -1.36; Si -0.67 -2.37 1.61; H 3.71 1.26 0.40; H 1.57 3.99 1.30; N 2.36 4.10 1.93", "rates": {"25 °C": {"free_energy_of_reaction_eV": -0.05}, "400 °C": {"free_energy_of_reaction_eV": 0.06}, "900 °C": {"free_energy_of_reaction_eV": 0.19}}}}, {"cell": 3, "atoms_M_and_X": [22, 112], "chosen_for": "a low top and low products", "outcome": "The path has one saddle. The barrier counts from another minimum of the molecule's, which lies 0.10 eV under the path's start. That minimum was found close by in another search, which may not be among these runs.", "over_the_free_gas_and_the_bare_film_eV": {"before the top": {"r²SCAN+rVV10": -0.42, "r²SCAN": -0.06, "rev-vdW-DF2": -0.4, "PBE0-D3(BJ)": -0.51}, "top": {"r²SCAN+rVV10": -0.03, "r²SCAN": 0.35, "rev-vdW-DF2": -0.12, "PBE0-D3(BJ)": -0.09}, "products": {"r²SCAN+rVV10": -1.38, "r²SCAN": -1.12, "rev-vdW-DF2": -1.39, "PBE0-D3(BJ)": -1.4}}, "barrier_eV": {"r²SCAN+rVV10": 0.39, "r²SCAN": 0.42, "rev-vdW-DF2": 0.28, "PBE0-D3(BJ)": 0.43}, "r²SCAN+rVV10": {"zero-point_energies_to_add_eV": {"before the top": 0.05, "top": 0.01, "products": -0.09}, "top's_imaginary_wavenumber_with_the_rest_of_the_film_held_per_cm": 309, "bare_film": {"M's_neighbours_Å": "H 1.50, N 1.76, N 1.77, Si 2.56", "X's_neighbours_Å": "Si 1.50", "distances_Å": {"M–X": 1.5}, "Bader_charges": {"M": 2.15, "X": -0.66}, "gap_at_Γ_eV": {"r²SCAN+rVV10": 2.65, "PBE0-D3(BJ)": 4.08}}, "before the top": {"distances_Å": {"M–X": 1.48, "M–Y": 3.53, "Y–H": 1.48, "X–H": 3.88}, "Bader_charges": {"M": 2.15, "X": -0.66, "Y": -0.27, "H": 0.2}, "Y's_neighbours_Å": "H 1.48", "gap_at_Γ_eV": {"r²SCAN+rVV10": 2.65, "PBE0-D3(BJ)": 4.08}}, "top": {"distances_Å": {"M–X": 1.95, "M–Y": 3.49, "Y–H": 2.11, "X–H": 0.8}, "Bader_charges": {"M": 1.89, "X": -0.2, "Y": -0.67, "H": 0.14}, "gap_at_Γ_eV": {"r²SCAN+rVV10": 2.44, "PBE0-D3(BJ)": 3.85}}, "products": {"distances_Å": {"M–Y": 2.31}, "Bader_charges": {"M": 2.04, "Y": -0.71}, "Y's_neighbours_Å": "Si 2.31", "gap_at_Γ_eV": {"r²SCAN+rVV10": 2.64, "PBE0-D3(BJ)": 4.06}}, "atoms_about_M_at_the_top_Å": "Si(M) 0.00 0.00 0.00; N 1.04 -0.70 -1.18; N -0.52 -1.23 1.08; H(X) -1.53 -0.57 -1.06; H(H) -1.73 0.20 -1.12; Si 0.27 2.44 0.90; Si -0.67 -0.79 2.76; Si -0.97 -2.89 0.62; Br(Y) -2.31 2.21 -1.41; N -0.21 -2.07 -3.07; N -2.66 -2.94 0.02; H -4.63 1.73 -2.64; H -3.49 4.60 -0.03; H -3.00 4.75 -2.14", "rates": {"25 °C": {"log10_prefactor_per_s": 13.5, "log10_rate_once_there_per_s": 6.8, "log10_rate_at_1_bar_per_s": 5.8, "its_range_over_the_methods": [-0.6, 7.5], "free_energy_of_reaction_eV": -1.34}, "400 °C": {"log10_prefactor_per_s": 13.4, "log10_rate_once_there_per_s": 10.5, "log10_rate_at_1_bar_per_s": 6.0, "its_range_over_the_methods": [3.1, 6.7], "free_energy_of_reaction_eV": -1.27}, "900 °C": {"log10_prefactor_per_s": 13.4, "log10_rate_once_there_per_s": 11.8, "log10_rate_at_1_bar_per_s": 6.2, "its_range_over_the_methods": [4.6, 6.6], "free_energy_of_reaction_eV": -1.21}}}}, {"cell": 3, "atoms_M_and_X": [51, 110], "chosen_for": "a low top", "outcome": "The path has one saddle. The barrier counts from another minimum of the molecule's, which lies 0.14 eV under the path's start.", "over_the_free_gas_and_the_bare_film_eV": {"before the top": {"r²SCAN+rVV10": -0.42, "r²SCAN": -0.06, "rev-vdW-DF2": -0.4, "PBE0-D3(BJ)": -0.51}, "top": {"r²SCAN+rVV10": 0.62, "r²SCAN": 0.99, "rev-vdW-DF2": 0.58, "PBE0-D3(BJ)": 0.51}, "products": {"r²SCAN+rVV10": -0.67, "r²SCAN": -0.41, "rev-vdW-DF2": -0.64, "PBE0-D3(BJ)": -0.75}}, "barrier_eV": {"r²SCAN+rVV10": 1.04, "r²SCAN": 1.05, "rev-vdW-DF2": 0.98, "PBE0-D3(BJ)": 1.02}, "r²SCAN+rVV10": {"zero-point_energies_to_add_eV": {"before the top": 0.05, "top": 0.03, "products": -0.1}, "top's_imaginary_wavenumber_with_the_rest_of_the_film_held_per_cm": 181, "bare_film": {"M's_neighbours_Å": "H 1.48, N 1.74, N 1.74, N 1.75", "X's_neighbours_Å": "Si 1.48", "distances_Å": {"M–X": 1.48}, "Bader_charges": {"M": 2.98, "X": -0.67}, "gap_at_Γ_eV": {"r²SCAN+rVV10": 2.65, "PBE0-D3(BJ)": 4.08}}, "before the top": {"distances_Å": {"M–X": 1.48, "M–Y": 3.73, "Y–H": 1.48, "X–H": 2.91}, "Bader_charges": {"M": 2.98, "X": -0.67, "Y": -0.27, "H": 0.2}, "Y's_neighbours_Å": "H 1.48", "gap_at_Γ_eV": {"r²SCAN+rVV10": 2.65, "PBE0-D3(BJ)": 4.08}}, "top": {"distances_Å": {"M–X": 1.79, "M–Y": 2.8, "Y–H": 2.09, "X–H": 0.82}, "Bader_charges": {"M": 2.99, "X": -0.16, "Y": -0.62, "H": 0.04}, "gap_at_Γ_eV": {"r²SCAN+rVV10": 2.58, "PBE0-D3(BJ)": 4.0}}, "products": {"distances_Å": {"M–Y": 2.25}, "Bader_charges": {"M": 2.99, "Y": -0.7}, "Y's_neighbours_Å": "Si 2.25", "gap_at_Γ_eV": {"r²SCAN+rVV10": 2.62, "PBE0-D3(BJ)": 4.05}}, "atoms_about_M_at_the_top_Å": "Si(M) 0.00 0.00 0.00; N 0.89 -0.08 1.46; N 0.44 -0.43 -1.61; N -0.40 1.69 -0.15; H(X) -1.78 -0.09 -0.14; H(H) -1.59 -0.84 0.11; Br(Y) -0.67 -2.65 0.62; Si 2.11 0.06 -1.97; Si 0.55 2.61 -1.34; Si -1.69 2.46 0.82; H -1.96 -0.93 2.46; N -3.15 1.48 1.17; N -3.49 0.97 -1.49; Si -4.22 0.76 0.02; N -4.30 -0.92 0.45; H -3.10 -3.58 -0.32; H 0.09 -5.17 1.43", "rates": {"25 °C": {"log10_prefactor_per_s": 12.7, "log10_rate_once_there_per_s": -4.8, "log10_rate_at_1_bar_per_s": -5.7, "its_range_over_the_methods": [-12.0, -4.6], "free_energy_of_reaction_eV": -0.63}, "400 °C": {"log10_prefactor_per_s": 12.8, "log10_rate_once_there_per_s": 5.0, "log10_rate_at_1_bar_per_s": 0.6, "its_range_over_the_methods": [-2.2, 1.4], "free_energy_of_reaction_eV": -0.53}, "900 °C": {"log10_prefactor_per_s": 12.8, "log10_rate_once_there_per_s": 8.4, "log10_rate_at_1_bar_per_s": 2.9, "its_range_over_the_methods": [1.3, 3.3], "free_energy_of_reaction_eV": -0.44}}}}], "run_times": ["r²SCAN+rVV10 relaxation of the film alone, in VASP, 3 runs (124 atoms): 217 to 286 s each on 16 vCPUs (AMD EPYC, Intel Xeon).", "a search for the reaction's paths with the learned potential PET-MAD and D3(BJ), 3 runs (126 atoms): 4,233 to 6,803 s each on 8 vCPUs (AMD EPYC, Intel Xeon).", "r²SCAN+rVV10 search for the saddle and its two sides, in VASP, with the learned potential PET-MAD choosing the steps, 5 runs (126 atoms): 1,327 to 13,570 s each on 16 vCPUs (AMD EPYC, Intel Xeon).", "r²SCAN+rVV10 relaxation of the products, in VASP, with the learned potential PET-MAD choosing the steps, 8 runs (124 atoms): 163 to 457 s each on 16 vCPUs (AMD EPYC, Intel Xeon).", "single points in r²SCAN+rVV10, then rev-vdW-DF2, then r²SCAN, then PBE0-D3(BJ), in VASP, 15 runs (2 to 126 atoms): 162 to 2,552 s each on 16 vCPUs (AMD EPYC, Intel Xeon).", "r²SCAN+rVV10 vibrations of the reacting atoms, by finite differences, in VASP, 16 runs (124 to 126 atoms): 323 to 1,980 s each on 16 vCPUs (AMD EPYC, Intel Xeon).", "r²SCAN+rVV10 single points with no spin, opposed spins and as a triplet, in VASP, 8 runs (124 to 126 atoms): 371 to 685 s each on 16 vCPUs (AMD EPYC, Intel Xeon).", "r²SCAN+rVV10 relaxation of the film once the gas is taken out, in VASP, with the learned potential PET-MAD choosing the steps, 5 runs (124 atoms): 243 to 463 s each on 16 vCPUs (AMD EPYC, Intel Xeon).", "r²SCAN+rVV10 relaxation and vibrations of the free gas, in VASP, 2 runs (2 atoms): 198 to 370 s each on 16 vCPUs (AMD EPYC)."]}